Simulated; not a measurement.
{"formula": "NaYZrS4", "space_group": "P2/m", "property": "refractive index and optical absorption", "method": {"name": "r²SCAN by independent particles, moved to HSE06's gap, without excitons, local fields, phonons or spin–orbit coupling", "program": "dft", "known_error": "In our tests on 54 crystals with direct gaps over 1.2 eV, it missed the refractive index measured below the gap by 3% on average, while Abbe numbers were about a quarter too high, and absorption near the edge was often only half the measured."}, "notes": ["The onsets share the error of HSE06's gap. In our tests on 150 semiconductors to which it gave 1 to 4 eV, HSE06 missed the measured gap by 0.3 eV on average, and was up to about 1 eV too narrow in ionic ones.", "The remaining notes are on the crystal's structure and ground state.", "The gap in r²SCAN is typically 20 to 30% too narrow, by our tests."], "caution": "Some of these results are doubtful; see the notes after them.", "values": {"refractive_index_at_long_wavelengths": 2.43, "electronic_permittivity": 5.9, "refractive_index_at_589_nm": 2.67, "refractive_index_at_589_nm_by_polarisation": {"at 28° from c": 2.39, "along b": 2.76, "at 10° from a": 2.83}, "birefringence_at_long_wavelengths": 0.298, "birefringence_at_589_nm": 0.436, "abbe_number": null, "onset_of_direct_absorption_at_1_per_μm_eV": 3.02, "onset_above_band_gap_eV": 1.02, "onset_of_direct_absorption_at_10_per_μm_eV": 3.19, "direct_absorption_at_589_nm_per_μm": 0.2, "efficiency_of_an_ideal_solar_cell_0.5_μm_thick_by_direct_absorption_percent": 10.6}, "structure": {"cell": {"a": 6.598, "b": 3.855, "c": 6.989, "beta": 107.8}, "sites": [["Na", "1a", 0, 0, 0], ["Y", "1f", 0, 0.5, 0.5], ["Zr", "1g", 0.5, 0, 0.5], ["S", "2m", 0.255, 0, 0.7186], ["S", "2n", 0.2774, 0.5, 0.2794]], "relaxed_in": "r²SCAN", "starting_structure": "a calculated one from the Materials Project"}, "ground_state": {"method": "r²SCAN", "program": "dft", "energy_above_hull_meV_per_atom": 45, "magnetic_order": "none"}, "notes_on_the_results": {"notes": ["Every transition is moved up by 0.55 eV, which makes the least direct gap 2.00 eV, as in HSE06. That is also its band gap.", "The transition across r²SCAN's least direct gap, at Γ, is weak: its Kane energy 2|p|²/m is 0.05 eV, as a mean over polarisations. The first transition at that point whose mean Kane energy is 1 eV or more lies 1.08 eV higher.", "Direct absorption that is under 1 per μm, but can still matter in a thick piece, begins at the least direct gap of 2.00 eV.", "Some polarisation reaches 1 per μm at 2.24 eV, and at 3.10 eV all of them do, a spread of 0.86 eV. The first polarisation lies along b and the last along b, 0° apart. In between, the strongest absorption falls back to 0.93 per μm, at 2.93 eV.", "Up to 9 eV, the mean ε₂, smoothed by 0.1 eV, has peaks of 11 at 3.5 eV and 7.9 at 6.4 eV.", "Light of 589 nm lies above the direct gap, so the index there is the real part of a complex one, which we haven't tested and which can change fast with the wavelength. The mean index rises by 0.2161 from 656 to 486 nm, for an Abbe number of 7.7, which doesn't count, since the crystal absorbs at or near those wavelengths.", "Sunlight (AM1.5G) offers 14.5 mA/cm² above the band gap of 2.00 eV, of which a film 500 nm thick on a mirror, with no reflection at its front, absorbs 6.8. With only the radiative loss of a perfect absorber with that gap, a film's efficiency would be 10.6%."]}, "run_times": {"this_property": ["HSE06 single point with band energies (7 atoms, 96 k-points, bands at 6 k-points): 19 s on 16 vCPUs (Intel Xeon).", "r²SCAN single point with independent-particle optics (7 atoms, 96 k-points, 70 bands, k·p interpolation between the k-points): 67 s on 4 vCPUs (Intel Xeon).", "r²SCAN single point with independent-particle optics (7 atoms, 96 k-points, 1 k-point for the optics, 21 empty bands): 18 s on 4 vCPUs (Intel Xeon).", "Together these used 11 vCPU-minutes."]}}